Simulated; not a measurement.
{"formula": "Ba3Cu2O5", "space_group": "Immm", "property": "lattice thermal conductivity", "of": {"temperature_K": 600}, "method": {"name": "the phonons' Boltzmann equation with three-phonon, four-phonon and isotope scattering but none by spins, and wave-like tunnelling between branches, on forces from r²SCAN", "program": "The DFT code, phono3py 4.13 and FourPhonon 1.3, with our own scripts for the force constants", "known_error": "In our tests near 300 K, some in PBEsol, crystals that were too anharmonic for this method or had imaginary modes came out at 0.3 to 4 times the measured value."}, "notes": ["The crystal is taken as perfectly ordered, and any mixing of its elements on one kind of site, as in a solid solution, would usually lower the conductivity, and greatly if their masses differ widely.", "An element's sites are numbered in the order in which the structure lists them.", "Wavevectors q are in the reciprocal axes of the conventional cell.", "The remaining notes are on the crystal's structure and ground state.", "r²SCAN can choose the wrong magnetic order, or give one to a crystal that really has none."], "caution": "Some of these results are doubtful; see the notes after them.", "structure": {"cell": {"a": 3.806, "b": 4.063, "c": 21.003}, "sites": [["Ba", "2a", 0, 0, 0], ["Ba", "4i", 0, 0, 0.1845], ["Cu", "4i", 0, 0, 0.4065], ["O", "2c", 0.5, 0.5, 0], ["O", "4i", 0, 0, 0.3147], ["O", "4j", 0.5, 0, 0.095]], "relaxed_in": "r²SCAN", "starting_structure": "a calculated one, made by putting other elements into a structure from the Materials Project or the Crystallography Open Database and relaxing it with the learned potential PET-OMat"}, "values": {"conductivity_W_per_m_K": null}, "ground_state": {"method": "r²SCAN", "program": "dft", "energy_above_hull_meV_per_atom": 26, "magnetic_order": "antiferromagnetic"}, "notes_on_the_results": {"notes": ["The conductivity isn't settled, since at 600 K the calculated widths of its phonons are on average 8.5% of their frequencies, and we trust this perturbation theory only up to 8%. The fitted force constants give no imaginary phonon.", "The solution itself came to 2.33 W/(m K), as a mean over directions. That and the figures below may be far off, and count as no values. In our tests, crystals that were too anharmonic mostly came out at 0.4 to 0.9 times their measured conductivities, but CuI at 4 times. The force constants were fitted to the forces in 64 randomly displaced supercells, with Born charges found by perturbation theory with PBEsol+U, on the crystal as relaxed in that, with a U of 7 eV on Cu.", "By direction, the solution came to 2.16 W/(m K) along a, 2.54 along b and 2.29 along c.", "The forces are those of the antiferromagnetic state that was calculated, at 0 K. Its spins then have less symmetry than the crystal, so the fit averages the force constants over their domains, and misses the harmonic forces by 1.5%. Heat that the spins carry is left out, and so is their scattering of phonons. That scattering would lower the lattice's part, above all where the spins are disordered. In our test at 300 K, MnF₂, MnO and MnTe, and NiO and Fe₂O₃ with a U, came out at 0.7 to 1.4 times their measured conductivities, but Cr₂O₃ at 3.4 times.", "The heat capacity is 2.47 MJ/(m³ K). In displacements as large as classical thermal motion's, the cubic forces are 25% of the harmonic ones. The strongest bonds set that figure, which says little of a loosely held atom. Over all the modes, most of which carry little heat, the phonons' widths are on average 8.5% of their frequencies. Four-phonon collisions make 9% of the scattering of those that carry the heat.", "Half of the heat is carried by phonons below 54 cm⁻¹, and nine tenths below 198, in a spectrum that reaches 525. Half is carried by free paths of over 12 nm, in modes that hold 0.79% of the heat capacity. Half is carried by phonons that are faster than 2.6 km/s, and half by those that live longer than 4.2 ps. These medians follow whichever modes still carry the heat, so more scattering can raise them.", "By frequency, in steps of 50 cm⁻¹ from zero, the shares of the heat are 47, 31, 9, 4, 3 and 2%, with 5% above 300. By branch, counted from the lowest at each wavevector, the first 6 carry 17, 29, 19, 5, 5 and 3%, and the other 24 together 21%.", "These are the 8 modes with the largest shares of the heat on this mesh of 1,014 wavevectors, each with its number of equivalent wavevectors, its frequency, speed and lifetime, and their joint share: branch 2 at q = (0, 0, 1/3), ×2, 16 cm⁻¹, 2.9 km/s, 250 ps, 8.0%; branch 2 at q = (0, 1/13, 0), ×2, 18 cm⁻¹, 2.9 km/s, 83 ps, 3.6%; branch 3 at q = (1/13, 0, 0), ×2, 32 cm⁻¹, 4.7 km/s, 24 ps, 2.9%; branch 3 at q = (0, 0, 1/3), ×2, 28 cm⁻¹, 5.2 km/s, 22 ps, 2.3%; branch 3 at q = (1/13, 0, 1/3), ×4, 41 cm⁻¹, 4.6 km/s, 12 ps, 2.1%; branch 3 at q = (0, 1/13, 1/3), ×4, 42 cm⁻¹, 4.9 km/s, 11 ps, 2.1%; branch 2 at q = (1/13, 1/13, 1/3), ×8, 29 cm⁻¹, 2.7 km/s, 17 ps, 1.8%; branch 3 at q = (1/13, 1/13, 1/3), ×8, 52 cm⁻¹, 4.5 km/s, 5.8 ps, 1.8%. The modes nearest Γ also stand for the longer waves that the mesh misses, so their shares, and those of the lowest frequencies, depend on the mesh.", "It would be 9% higher without four-phonon scattering, the same with one isotope of each element, and 1% lower by relaxation times, which treat every collision as resisting the flow. Tunnelling between modes gives 16% of it, or 0.37 W/(m K), which is left out of the shares of the heat above. Our own correction for the longest sound waves, which phono3py's mesh samples poorly, gives 11% of the conductivity. In grains of 100 nm, whose walls scatter every phonon, it is 1.83 W/(m K), or 79% as much. Of the heat in those grains, tunnelling aside, half is carried below 71 cm⁻¹ and nine tenths below 246, and the lowest three branches carry 55%. With the bulk crystal's tunnelling, the conductivity within such a grain is 1.80 W/(m K) along a, 2.15 along b and 1.54 along c. Tunnelling isn't calculated again for the mean values without four-phonon scattering, with one isotope of each element and in grains, but is held at 0.37 W/(m K).", "By the fitted force constants, the lowest optical mode at Γ is 69 cm⁻¹, moving the atoms mostly along a, with 73% of its kinetic energy on Ba (73% on Ba2), 15% on Cu and 12% on O; and the lowest mode of the waves that double the cell, at the zone-boundary point q = (0, 0, 1), is 31 cm⁻¹, moving the atoms mostly along a, with 62% of its kinetic energy on Ba (37% on Ba1 and 24% on Ba2), 24% on Cu and 14% on O. Under 40 cm⁻¹ the fit can be off by tens of cm⁻¹, and can hide a weak instability.", "At 600 K its phonons are strongly damped. Heat then also shifts their frequencies, which is left out, and can change the value by a third or more.", "A separate calculation of its harmonic spectrum, by frozen waves, found no imaginary mode at its own wavevectors.", "The remaining notes are on the crystal's structure and ground state.", "Without a U, the gap in r²SCAN of a compound with moments on an open d shell can be several times too narrow."]}, "run_times": {"this_property": ["Drawing of randomly displaced supercells: 2 s on 4 vCPUs (Intel Xeon).", "r²SCAN single point, 68 runs (spin-polarised): from 18 s (60 atoms, 6 k-points) to 2.2 min (100 atoms, 12 k-points) on 16 vCPUs, summing to 65 min.", "PBEsol+U single point, 4 runs (20 atoms, spin-polarised): from 10 s (24 k-points, light settings) to 14 s (32 k-points) on 4 vCPUs (AMD EPYC), summing to 49 s.", "PBEsol+U single point, 2 runs (20 atoms, spin-polarised): 23 s (160 k-points) and 36 s (135 k-points) on 16 vCPUs (AMD EPYC).", "PBEsol+U search for the lowest filling of the orbitals, 2 runs (20 atoms, 10 k-points, spin-polarised, light settings): 8 to 11 s each on 4 vCPUs (AMD EPYC).", "PBEsol+U relaxation (20 atoms, 64 k-points, spin-polarised, 6 steps): 20 s on 16 vCPUs (AMD EPYC).", "PBEsol+U single point with band energies, 3 runs (20 atoms, 135 k-points, spin-polarised): from 19 s (bands at 30 k-points) to 36 s (bands at 126 k-points) on 16 vCPUs (AMD EPYC), summing to 77 s.", "PBEsol+U DFPT permittivity and Born charges with their ground state (20 atoms, 72 k-points, 144-point k-mesh for the field's response in a reduced basis, spin-polarised): 6.9 min on 16 vCPUs (AMD EPYC).", "phono3py and FourPhonon, phonon Boltzmann transport with three-phonon scattering and randomly sampled four-phonon processes, after a fit of force constants to given forces (10 atoms, 1,014 three-phonon q-points): 5.7 min on 16 vCPUs (Intel Xeon).", "Together these used 21 vCPU-hours."]}}